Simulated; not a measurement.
{"formula": "BaTi2O5", "space_group": "Pnma", "property": "point defect", "of": {"defect": "interstitial O"}, "method": {"name": "HSE06 supercell at one k-point, with the atoms held where r²SCAN left them after a search in PBEsol, and corrected for its size", "program": "VASP 6.6.1, with our DFT code for the band gap and the permittivities, and pydefect 0.10.1 for the correction", "known_error": "This sort of defect wasn't checked systematically, but donors' levels deeper than 0.1 eV were 0.3 eV from measured ones on average, and anion vacancies' 0.5 eV."}, "notes": ["Charges from +4 to −2 were calculated, in a supercell of 96 atoms whose images lie 10.3 Å apart. There, at one mean-value k-point, away from Γ, VASP relaxed 22 defect structures with PBEsol, and then, with r²SCAN, the best at each charge that the defect held. A relaxation stops, often at its first step in the second functional, once it is predicted to gain under 4 meV more in the first or 8 meV in the second, and that gain is counted. One that runs out of steps may have up to 50 meV left. The size correction (after Kumagai and Oba) uses a static permittivity of 15 to 25 by axis.", "Each charge's spin was chosen in PBEsol, at a k-point that splits degenerate levels, so a higher one may be the true one. Only its likeliest places were calculated, so a lower one may have been missed. Only the nearest neighbours are listed, so longer bonds may be left out.", "The remaining notes are on the crystal's structure and ground state.", "In a wide-gap oxide of Ti, V, Nb, Ta, Mo or W, the gap in r²SCAN is typically 0 to 15% below the measured edge of absorption, by our tests."], "caution": "Some of these results are doubtful; see the notes after them.", "structure": {"cell": {"a": 10.304, "b": 3.919, "c": 10.913}, "sites": [["Ba", "4c", 0.05, 0.25, 0.177], ["Ti", "4c", 0.1468, 0.25, 0.5923], ["Ti", "4c", 0.2662, 0.25, 0.8974], ["O", "4c", 0.0996, 0.25, 0.9246], ["O", "4c", 0.1992, 0.25, 0.417], ["O", "4c", 0.2654, 0.25, 0.7201], ["O", "4c", 0.3258, 0.25, 0.0694], ["O", "4c", 0.4893, 0.25, 0.8508]], "relaxed_in": "r²SCAN", "starting_structure": "a calculated one from the Materials Project"}, "values": {"host_band_gap_eV": 4.54, "stable_charges": [2, 1, 0, -2], "transition_levels": [{"charges": "+2/+1", "above_valence_band_eV": 0.96, "below_conduction_band_eV": 3.57}, {"charges": "+1/0", "above_valence_band_eV": 1.16, "below_conduction_band_eV": 3.37}, {"charges": "0/-2", "above_valence_band_eV": 3.19, "below_conduction_band_eV": 1.34}]}, "ground_state": {"method": "r²SCAN", "program": "our DFT code", "energy_above_hull_meV_per_atom": 1, "magnetic_order": "none"}, "notes_on_the_results": {"notes": ["VASP then ran HSE06 on five of the defect's structures and on the perfect cell, with the atoms held. Those are the states that were stable in r²SCAN or might become so, and the hybrid hasn't tested any other charge. The valence-band top is the perfect cell's highest level, moved by r²SCAN's step from its k-point to the true top, and the gap of 4.5 eV is HSE06's by our DFT code.", "As the Fermi level rises through the gap, the defect's charge goes from +2 to +1, then 0, then −2. (+2/+1) lies 0.96 eV above the valence-band top and 3.57 eV below the conduction-band bottom. (+1/0) lies 1.16 eV above the valence-band top and 3.37 eV below the conduction-band bottom. (0/−2) lies 3.19 eV above the valence-band top and 1.34 eV below the conduction-band bottom. It takes more than one electron at once (negative U), and there the charge −1 lies 0.46 eV higher.", "Counting from the valence-band top, the study from r²SCAN's energies, in the same gap, has (+2/+1) at 0.85 eV; (+1/0) at 1.12 eV; (0/−2) at 3.02 eV.", "At a charge of −2, it has 2 Ti at 1.98 to 2.01 Å, 1 O at 2.33 Å and 2 Ba at 2.55 to 2.91 Å. At a charge of 0, it has 1 O at 1.47 Å, and one O atom has moved 0.8 Å away from it. At a charge of +1, with one unpaired electron and 91% of the atoms' spin on two O, it has 1 O at 1.34 Å, and one O atom has moved 0.7 Å away from it. At a charge of +2, it has 2 O at 1.45 to 1.52 Å.", "At a charge of +1, HSE06 leaves a force of 1.5 eV/Å, net of any in the perfect cell, on an atom, so that state might gain up to some tenths of an eV by relaxing.", "The charge +1 is stable by only 0.10 eV, which is within this method's error, so it may not be stable at all. In such a compound of Ti, HSE06's gap may be too wide as well as too narrow, and the levels' depths err with it."]}, "run_times": {"this_property": ["Our DFT code, r²SCAN single point (32 atoms, 24 k-points): 22 s on 4 vCPUs (AMD EPYC).", "Our DFT code, HSE06 single point with band energies (32 atoms, 12 k-points, bands at 1 k-point): 1.8 min on 16 vCPUs (AMD EPYC).", "Our DFT code, r²SCAN single point with band energies (32 atoms, 48 k-points, bands at 4 k-points): 11 s on 16 vCPUs (AMD EPYC).", "Our DFT code, r²SCAN DFPT Γ-point phonons, permittivity and Born charges with their ground state (32 atoms, 24 k-points, further k-points of its own for the field's response): 1.7 min on 16 vCPUs (AMD EPYC).", "pydefect, finite-size charge corrections, 25 runs: 2 to 3 s each on 4 vCPUs (AMD EPYC), summing to 56 s.", "Its runs, timed or not, include those on the perfect crystal, and the semilocal search for the defect's structures."]}}